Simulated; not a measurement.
{"formula": "Sr3Pd2Au", "space_group": "Cmmm", "property": "electric field gradients and quadrupole couplings", "method": {"name": "r²SCAN", "program": "our DFT code", "known_error": "These runs use's own PAW data, which differ from the ground state's."}, "notes": ["The gradients are for atoms at rest. Vzz is the tensor's principal value of largest size. A coupling is the size of eQVzz/h, for the isotope's tabulated quadrupole moment Q (Stone, IAEA, INDC(NDS)-0833, 2021). A site's number counts its element's sites in the structure's order.", "Spin–orbit coupling is left out, which can move the gradients at and beside Au. In our tests it moved some heavy elements' by next to nothing, and Bi's in Bi₂Se₃ by over half."], "caution": "Some of these results are doubtful; see the notes after them.", "structure": {"cell": {"a": 5.301, "b": 15.796, "c": 3.753}, "sites": [["Sr", "2a", 0, 0, 0], ["Sr", "4i", 0, 0.3298, 0], ["Pd", "4j", 0, 0.1661, 0.5], ["Au", "2c", 0.5, 0, 0.5]], "relaxed_in": "r²SCAN", "starting_structure": "a calculated one from the Alexandria database"}, "values": {"sites": {"Sr1": {"Vzz_1e21_V_per_m2": -1.08, "asymmetry": 0.86, "isotope": "87Sr", "quadrupole_coupling_size_MHz": 7.99, "highest_NQR_line_MHz": 1.25}, "Sr2": {"Vzz_1e21_V_per_m2": 0.56, "asymmetry": 0.25, "isotope": "87Sr", "quadrupole_coupling_size_MHz": 4.11, "highest_NQR_line_MHz": 0.682}, "Pd": {"Vzz_1e21_V_per_m2": 0.7, "asymmetry": 0.39, "isotope": "105Pd", "quadrupole_coupling_size_MHz": 11.2, "highest_NQR_line_MHz": 3.26}, "Au": {"Vzz_1e21_V_per_m2": -1.38, "asymmetry": 0.73, "Vzz_axis": "along c", "isotope": "197Au", "quadrupole_coupling_size_MHz": 18.3, "highest_NQR_line_MHz": 9.94}}}, "ground_state": {"method": "r²SCAN", "program": "our DFT code", "energy_above_hull_meV_per_atom": 64, "magnetic_order": "none"}, "notes_on_the_results": {"notes": ["At Au, a coarser mesh of k-points changes the gradient by 17%.", "By Löwdin's projections in our DFT code, Au's d orbitals hold 9.70 electrons, and dxy + dx²−y² − (dxz + dyz)/2 − dz² is 0.00, with z along the axis of Vzz. These counts move charge from anions to cations, so they compare only between sites with like neighbours, and to about 0.03 electron. A positive imbalance makes Vzz more positive, but uneven p orbitals, which aren't counted, often outweigh it.", "The gradient at Pd is what is left of large parts that cancel. In our repeats of gradients over 0.3 × 10²¹ V/m² that passed our other checks, our DFT code's and VASP's sizes differed by over a quarter at 3 of 36 sites of Pd.", "The gradient at Au is less sure than the known error says. Those of linear gold(I) were 11 to 38% too small, and those of square-planar gold(III) up to 1.9 mm/s off, most of all where the measured one is near zero.", "At Sr1, Sr2 and Pd, a coarser mesh of k-points may change the gradient by up to a quarter, or by 0.04 × 10²¹ V/m² where it is small.", "Where the asymmetry is near 1, Vzz's sign and axis say little."]}, "run_times": {"this_property": ["Our DFT code, r²SCAN single point with electric field gradients (6 atoms, 2,560 k-points): 2.0 min on 4 vCPUs (Intel Xeon).", "Our DFT code, r²SCAN single point with electric field gradients on a coarser k-mesh as a check (6 atoms, 1,188 k-points): 80 s on 4 vCPUs (Intel Xeon).", "Our DFT code, r²SCAN single point (6 atoms, 560 k-points): 25 s on 4 vCPUs (AMD EPYC).", "Together these used 15 vCPU-minutes."]}}